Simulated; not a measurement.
{"series": "CFCCHC(CF2)O* → CF2CCHCCF* + O*, on the clean faces of conductors", "what_changes": "the face", "about": "These values are gathered from the members' own records, and the series may have further members that aren't given here. A pair of members is compared in the methods that have both. The methods disagree on it if two put it in opposite orders, each by more than any stated margin, and it's otherwise too close to tell if one is within that margin. Signs are counted likewise. A percentage is null where the mean size is within the margin. Agreement between methods doesn't show that they're right.", "quantities": [{"quantity": "the reaction's energy, in eV", "methods_and_checks": ["Plane-wave PAW DFT. rev-vdW-DF2 made the structures and vibrations, from starts that learned potentials proposed, and r²SCAN+rVV10, optB88-vdW and RPBE are single points on those structures. optB88-vdW is close kin to rev-vdW-DF2, so their agreement shows little, and RPBE has no dispersion, so it binds large fragments too weakly. A star marks what is adsorbed. Each fragment is alone in its cell on a clean face, where a film that grows is crowded and rough. Energies are electronic, with no zero-point energy unless they say so. Against 9 binding energies of H, O and small molecules on Ru, Rh and Ir, derived from measurements, the mean absolute error was 0.33 eV (29% of the mean size) in rev-vdW-DF2, 0.49 (43%) in r²SCAN+rVV10, 0.33 (29%) in optB88-vdW and 0.29 (25%) in RPBE. In rev-vdW-DF2, all of them were too strong. RPBE's error is mostly that of NH₃ and two alkanes, which it binds too weakly or not at all. In rev-vdW-DF2, 7 differences between them of over 0.2 eV (0.61 on average) were 25% off, and 100% had the right sign. So rev-vdW-DF2 missed our pass mark (0.2 eV and 25%, with differences under 50% off and 85% right in sign). Trends between faces are barely tested. No measured case had a halogen, a precursor or a large ligand, or was on Mo or a compound."], "members": [{"member": "θ-CuAl₂(001)", "rev-vdW-DF2": -1.12, "r²SCAN+rVV10": -1.19, "optB88-vdW": -1.22, "RPBE": -1.14}, {"member": "θ-CuAl₂(101)", "note": "CFCCHC(CF2)O* moves an atom of the slab by 0.89 Å, so it doesn't simply lie on the face as that was cut.", "rev-vdW-DF2": -1.23, "r²SCAN+rVV10": -1.2, "optB88-vdW": -1.37, "RPBE": -1.3}], "agreement": {"margin": 0.05, "all methods but RPBE": {"on_each_member's_sign": {"agree": 2, "disagree": 0}, "on_each_pair's_order": {"agree": 0, "disagree": 0, "too_close_to_tell": 1}}, "all methods": {"on_each_member's_sign": {"agree": 2, "disagree": 0}, "on_each_pair's_order": {"agree": 0, "disagree": 0, "too_close_to_tell": 1}}, "r²SCAN+rVV10 against rev-vdW-DF2": {"on_each_member's_sign": {"agree": 2, "disagree": 0}, "on_each_pair's_order": {"agree": 0, "disagree": 0, "too_close_to_tell": 1}, "mean_difference": -0.02, "mean_absolute_difference_as_percent_of_the_mean_size": 4.3, "mean_absolute_difference_in_changes_between_members_as_percent_of_their_mean_size": 90.9}, "optB88-vdW against rev-vdW-DF2": {"on_each_member's_sign": {"agree": 2, "disagree": 0}, "on_each_pair's_order": {"agree": 1, "disagree": 0}, "mean_difference": -0.12, "mean_absolute_difference_as_percent_of_the_mean_size": 10.2, "mean_absolute_difference_in_changes_between_members_as_percent_of_their_mean_size": 36.4}, "RPBE against rev-vdW-DF2": {"on_each_member's_sign": {"agree": 2, "disagree": 0}, "on_each_pair's_order": {"agree": 1, "disagree": 0}, "mean_difference": -0.045, "mean_absolute_difference_as_percent_of_the_mean_size": 3.8, "mean_absolute_difference_in_changes_between_members_as_percent_of_their_mean_size": 45.5}}}, {"quantity": "the barrier, as the rise from the reactants to the highest of them, the top and the products, in eV", "methods_and_checks": ["Plane-wave PAW DFT. rev-vdW-DF2 made the structures and vibrations, from starts that learned potentials proposed, and r²SCAN+rVV10, optB88-vdW and RPBE are single points on those structures. optB88-vdW is close kin to rev-vdW-DF2, so their agreement shows little, and RPBE has no dispersion, so it binds large fragments too weakly. A star marks what is adsorbed. Each fragment is alone in its cell on a clean face, where a film that grows is crowded and rough. Energies are electronic, with no zero-point energy unless they say so. Against 15 barriers of small molecules on Ru, Rh, Ir and NiAl, derived from measurements (three are those of functionals that match molecular beams, one of them RPBE), the mean absolute error was 0.41 eV (46% of the mean size) in rev-vdW-DF2, 0.50 (55%) in r²SCAN+rVV10, 0.35 (39%) in optB88-vdW and 0.16 (18%) in RPBE. On average rev-vdW-DF2 put the 7 from the gas 0.56 eV (77%) too low, the 5 splittings on the surface 0.29 eV (31%) too low and the 3 recombinations 0.28 eV (22%) too high. In rev-vdW-DF2, 29 differences between them of over 0.2 eV (0.87 on average) were 58% off, and 86% had the right sign. So rev-vdW-DF2 missed our pass mark (0.2 eV and 25%, with differences under 50% off and 85% right in sign). RPBE met it. Trends between faces are barely tested. No measured case had a halogen, a precursor or a large ligand, or was on Mo or a silicide."], "members": [{"member": "θ-CuAl₂(001)", "rev-vdW-DF2": 1.16, "r²SCAN+rVV10": 1.08, "optB88-vdW": 1.09, "RPBE": 1.11}, {"member": "θ-CuAl₂(101)", "note": "CFCCHC(CF2)O* moves an atom of the slab by 0.89 Å, so it doesn't simply lie on the face as that was cut.", "rev-vdW-DF2": 0.62, "r²SCAN+rVV10": 0.77, "optB88-vdW": 0.58, "RPBE": 0.67}], "agreement": {"margin": 0.05, "all methods but RPBE": {"on_each_member's_sign": {"agree": 2, "disagree": 0}, "on_each_pair's_order": {"agree": 1, "disagree": 0}}, "all methods": {"on_each_member's_sign": {"agree": 2, "disagree": 0}, "on_each_pair's_order": {"agree": 1, "disagree": 0}}, "r²SCAN+rVV10 against rev-vdW-DF2": {"on_each_member's_sign": {"agree": 2, "disagree": 0}, "on_each_pair's_order": {"agree": 1, "disagree": 0}, "mean_difference": 0.035, "mean_absolute_difference_as_percent_of_the_mean_size": 12.9, "mean_absolute_difference_in_changes_between_members_as_percent_of_their_mean_size": 42.6}, "optB88-vdW against rev-vdW-DF2": {"on_each_member's_sign": {"agree": 2, "disagree": 0}, "on_each_pair's_order": {"agree": 1, "disagree": 0}, "mean_difference": -0.055, "mean_absolute_difference_as_percent_of_the_mean_size": 6.2, "mean_absolute_difference_in_changes_between_members_as_percent_of_their_mean_size": 5.6}, "RPBE against rev-vdW-DF2": {"on_each_member's_sign": {"agree": 2, "disagree": 0}, "on_each_pair's_order": {"agree": 1, "disagree": 0}, "mean_difference": 0.0, "mean_absolute_difference_as_percent_of_the_mean_size": 5.6, "mean_absolute_difference_in_changes_between_members_as_percent_of_their_mean_size": 18.5}}}]}